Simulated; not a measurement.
{"formula": "La3SiO2N3", "space_group": "Fmm2", "property": "band gap under pressure", "method": {"name": "r²SCAN, from cells of slightly less and more volume with the shape and atoms relaxed, at 0 K", "program": "dft", "known_error": "In our tests of r²SCAN on nine mostly stiff crystals without moments, the gap's dE/d ln V was on average 1.0 eV from the measured one and its dE/dP 7 meV per GPa, though a soft crystal's error per GPa can be many times that."}, "notes": ["The remaining notes are on the crystal's structure and ground state.", "The gap in r²SCAN is typically 20 to 30% too narrow, by our tests."], "caution": "Some of these results are doubtful; see the notes after them.", "structure": {"cell": {"a": 9.701, "b": 11.125, "c": 9.554}, "sites": [["La", "4a", 0, 0, 0], ["La", "4a", 0, 0, 0.3452], ["La", "8b", 0.25, 0.25, 0.417], ["La", "8d", 0.1783, 0, 0.6773], ["Si", "8c", 0, 0.2477, 0.1804], ["O", "8c", 0, 0.1543, 0.5406], ["O", "8d", 0.2424, 0, 0.4273], ["N", "8c", 0, 0.1511, 0.8174], ["N", "16e", 0.1403, 0.1514, 0.1787]], "relaxed_in": "r²SCAN", "starting_structure": "a calculated one from the Materials Project"}, "values": {"gap_slope_with_pressure_meV_per_GPa": null, "gap_slope_with_log_volume_eV": null, "least_direct_gap_slope_with_log_volume_eV": null, "hydrostatic_bulk_modulus_GPa": 143}, "ground_state": {"method": "r²SCAN", "program": "dft", "energy_above_hull_meV_per_atom": 26, "band_gap_eV": 1.83, "magnetic_order": "none"}, "notes_on_the_results": {"notes": ["With 2% less and more volume (steps of 0.02 in ln V), and the shape and atoms relaxed, the pressure changes by +3.02 and −2.69 GPa, which is a bulk modulus of 143 GPa. Each 1% of volume changes a by 0.36%, b by 0.25% and c by 0.40%.", "The r²SCAN gap changes by +15 meV when squeezed and by +3 meV when stretched. Those make no single slope. The squeezed side alone gives a dE/d ln V of −0.76 eV and the stretched side 0.17, and neither counts as a result.", "The least direct gap changes by +13 meV when squeezed and by 0 meV when stretched. Those make no single slope. The squeezed side alone gives a dE/d ln V of −0.63 eV and the stretched side 0.01, and neither counts as a result."]}, "run_times": {"this_property": ["r²SCAN relaxation in a fixed cell, 6 runs (18 atoms, 144 k-points): from 15 s (2 steps) to 30 s (4 steps) on 16 vCPUs (AMD EPYC), summing to 2.5 min.", "r²SCAN single point with band energies, 3 runs (18 atoms, bands at 42 k-points): from 24 s to 27 s (both of those: 32 k-points) on 4 vCPUs (AMD EPYC), summing to 76 s.", "Together these used 45 vCPU-minutes."]}}